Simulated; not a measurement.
{"material": "amorphous Fe₄₂Co₃₁Mo₁₅Ta₁₂", "nominal_atomic_percent": {"Co": 31.0, "Fe": 42.0, "Mo": 15.0, "Ta": 12.0}, "how_its_cells_were_made": "The learned potential PET-OMat-S 1.0 cooled 4 melts of about 100 atoms (starting temperature 1900 to 2000 K) at 15 to 140 K/ps, with its pressure corrected to DFT's, to 45% of their starting temperature, and then to 300 K in a few ps. VASP, in r²SCAN at one k-point, with collinear spin from a ferromagnetic start, then relaxed each glass's atoms and volume at 0 K. So fast a quench leaves more disorder than a real glass has, and the composition may really crystallise or unmix.", "cell": "Number 3 of 4. One cell's values scatter about the glass's.", "atoms_in_the_cell": {"Co": 30, "Fe": 41, "Mo": 15, "Ta": 12}, "structure": {"method": "A learned potential's quench, relaxed in r²SCAN by VASP.", "cubic_cell_side_angstrom": 10.813, "positions_angstrom": {"Co": [[10.04, 2.78, 1.28], [10.17, 8.21, 8.59], [4.77, 6.0, 7.76], [1.77, 8.19, 8.97], [10.75, 7.74, 4.61], [4.53, 9.47, 1.79], [9.07, 3.67, 9.85], [5.27, 4.06, 6.49], [1.08, 6.25, 2.56], [3.48, 5.07, 1.76], [9.86, 9.02, 6.35], [9.71, 1.3, 10.42], [8.37, 1.49, 4.63], [8.57, 5.95, 9.03], [8.51, 7.45, 10.8], [3.54, 3.73, 8.43], [7.69, 10.34, 6.01], [3.1, 3.36, 0.21], [5.91, 7.78, 3.37], [7.82, 6.63, 2.25], [7.25, 5.25, 0.21], [0.06, 4.06, 3.34], [1.02, 7.0, 6.98], [2.58, 4.93, 3.92], [6.1, 10.23, 7.79], [3.25, 10.25, 8.29], [0.62, 5.45, 5.11], [4.45, 0.94, 3.52], [1.27, 3.05, 5.3], [9.27, 9.61, 10.51]], "Fe": [[9.77, 3.43, 5.4], [3.62, 9.25, 4.18], [3.84, 1.12, 1.1], [5.9, 1.59, 5.51], [6.12, 0.49, 1.28], [5.15, 2.47, 10.27], [0.05, 5.96, 9.07], [1.37, 1.55, 0.77], [8.46, 0.85, 2.08], [7.37, 3.69, 5.55], [4.86, 10.79, 9.96], [5.79, 5.42, 2.19], [4.18, 10.64, 6.05], [6.94, 5.97, 6.85], [3.16, 7.43, 0.56], [1.68, 5.74, 0.05], [2.57, 5.97, 8.7], [2.17, 0.74, 4.9], [6.5, 6.83, 9.18], [9.18, 10.15, 3.9], [0.64, 4.38, 7.31], [2.92, 1.46, 9.63], [3.61, 2.53, 5.62], [7.72, 9.25, 1.87], [0.74, 9.8, 4.05], [2.3, 0.04, 2.58], [9.44, 5.87, 3.83], [2.2, 7.29, 4.76], [8.93, 4.1, 7.58], [4.57, 6.32, 5.07], [7.81, 8.19, 7.67], [10.35, 0.56, 5.89], [7.77, 1.8, 7.0], [0.43, 7.93, 0.08], [1.27, 3.96, 1.51], [6.62, 2.07, 3.23], [5.06, 3.11, 1.7], [3.4, 7.85, 6.83], [1.8, 8.47, 2.32], [3.79, 7.05, 2.86], [6.87, 5.79, 4.46]], "Mo": [[10.15, 2.0, 7.95], [9.88, 7.94, 2.31], [7.33, 1.22, 9.57], [8.28, 3.9, 2.88], [7.52, 2.84, 0.74], [8.06, 8.04, 4.68], [5.8, 8.26, 6.05], [2.83, 5.05, 6.33], [2.54, 9.88, 0.14], [4.64, 5.28, 10.32], [5.03, 3.88, 4.03], [5.87, 7.48, 0.8], [1.89, 1.62, 7.35], [6.84, 9.39, 10.2], [8.86, 10.46, 8.23]], "Ta": [[4.88, 1.65, 7.85], [10.73, 1.62, 3.44], [9.47, 6.33, 6.52], [9.85, 5.34, 0.84], [6.61, 4.02, 8.73], [10.72, 10.34, 1.42], [0.66, 10.66, 9.26], [6.38, 10.23, 3.87], [0.83, 3.34, 9.7], [4.39, 8.21, 9.2], [1.55, 9.56, 6.5], [2.68, 2.62, 3.01]]}}, "density": {"method": "The volume that VASP's r²SCAN gave after the learned potential's quench.", "known_error": "Against 31 measured amorphous metals it was 3% high on average, and its root-mean-square error in a change was 9%.", "g_per_cm3": 10.1}}